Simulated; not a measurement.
{"formula": "Hf6CoTe2", "space_group": "P-62m", "property": "magnetic moments under pressure", "method": {"name": "r²SCAN, from cells of slightly less and more volume with the shape and atoms relaxed, at 0 K", "program": "dft", "known_error": "In our tests of r²SCAN on three strongly magnetic metals, the net moment's fall with pressure was within 12% of the measured one in two of them, but three times too small in YFe₂, and in 29 crystals whose d ln m/d ln V was 1 or more, another meta-GGA found no magnetic order in half, and typically differed by a factor of two in the rest."}, "notes": ["The values leave out spin–orbit coupling."], "caution": "The crystal's structure or ground state is in some doubt; see the notes after the results.", "values": {"log_moment_slope_with_log_volume": null, "hydrostatic_bulk_modulus_GPa": null}, "structure": {"cell": {"a": 7.68, "c": 3.576}, "sites": [["Hf", "3f", 0.4014, 0, 0], ["Hf", "3g", 0.7626, 0, 0.5], ["Co", "1a", 0, 0, 0], ["Te", "2d", "1/3", "2/3", 0.5]], "relaxed_in": "r²SCAN", "starting_structure": "a calculated one from the Alexandria database"}, "ground_state": {"method": "r²SCAN", "program": "dft", "energy_above_hull_meV_per_atom": 6, "magnetic_order": "antiferromagnetic", "kind_of_order_is_decided_in_this_method": false}, "notes_on_the_results": {"notes": ["The moments end in another state, even with no strain, so the numbers that follow may be far off, and don't count as results. With 2% less and more volume (steps of 0.02 in ln V), and the shape and atoms relaxed, in the same magnetic order, the pressure changes by +2.77 and −2.37 GPa, which is a bulk modulus of 128 GPa. Each 1% of volume changes a by 0.31% and c by 0.38%. The moments are too weak for a slope, at 0.000 μB per atom. From the squeezed cell to the stretched one, the integral of the spin density's size is 0.000, 0.000 and 0.083 μB per atom.", "The remaining notes are on the crystal's structure and ground state.", "The magnetic order is undecided, since the lowest states are too close to rank with confidence. DFT often gives a metal weak moments that the real one lacks, so this one's may not be real."]}, "run_times": {"this_property": ["r²SCAN relaxation in a fixed cell, 11 runs (18 atoms, 245 k-points, spin-polarised): from 5.1 min (3 steps) to 17 min (4 steps) on 16 vCPUs (Intel Xeon), summing to 1.9 h."]}}